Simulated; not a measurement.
{"defect": "Al in place of Ga", "place": "1.6 Å into the GaN from interface 2, the N face, (000-1), of GaN against Al₀.₂₅Ga₀.₇₅N", "stack": "Al₀.₂₅Ga₀.₇₅N on GaN(0001)", "series": ["Al on the Ga site of GaN in a stack of Al₀.₂₅Ga₀.₇₅N on GaN(0001), by its depth at interface 2, the N face, (000-1), of GaN against Al₀.₂₅Ga₀.₇₅N"], "model": "The clean cell has 320 atoms and is 12.7 × 11.0 Å in the plane. It repeats 13 Å of GaN and 13 Å of Al₀.₂₅Ga₀.₇₅N, with no vacuum. The cell is a coherent (0001) superlattice of 13 Å of GaN and 13 Å of Al₀.₂₅Ga₀.₇₅N, with GaN's r²SCAN lattice constant in the plane (a = 3.184 Å). The Al₀.₂₅Ga₀.₇₅N is stretched by 0.7%. An alloy is ordered, so that each site's four neighbours have their sublattice's mean composition, and its band edges differ somewhat from a random one's. The stack has no carriers to screen its interfaces' polarisation charges, so each layer has a field, and there is no electron gas. It was built from the ideal lattices, and r²SCAN relaxed its atoms and its period.", "method": "Plane-wave PAW DFT in our DFT code, with waves that fade out about a cutoff of 510 eV and end at 561, the one k-point (¼, ¼, ¼) and 0.01 eV of Gaussian smearing. The meta-GGA r²SCAN and the screened hybrid HSE06 each relaxed all the atoms, at a fixed lattice. The learned potential PET-MAD, which knows no charge, relaxed 52 starts near this site and proposed 12 forms. Rough neutral single points, and then the relaxed states' orbitals, suggested which charges could be stable with the Fermi level between about -0.2 and 3.5 eV on HSE06's scale below. No charge past ±4 was tried, nor past ±2 in a cell that differs from the clean one only by an O atom or an added H. r²SCAN relaxed the likeliest forms, and some that were built by rule, with the charge +2, +1, 0 or −1. In each charge that it held, it also relaxed any new form among the lowest two that another learned potential found from those forms and 32 or more distortions. That search had two rounds, whose starts and forms are counted together, repeats included. The second had more and other distortions, and handed up to twice as many forms to r²SCAN. HSE06 relaxed the lowest of them and further starts, with the charge 0 or −1. Each charge's lowest state was then solved again, in every functional, with a free spin and a search for lower electronic states. A charge counts only if it stays at the defect. Its periodic images are removed by this study's own solution of Komsa and Pasquarello's model, with a Gaussian charge and a fitted dipole between layers of calculated permittivity, lined up at the far atoms. As a check, HSE06 relaxed each state again in a cell of twice the area, without that search. A layer's band edges are calculated apart, in the same functional on a k-mesh, and lined up by the potential at its inner atoms. They are the bulk material's, and lack a thin layer's confinement, though a monolayer's are those of the lone sheet. A crystal's have r²SCAN's shift from spin–orbit coupling, which nothing else has, and a glass's lie in the tails of its bands. No energy has vibrations or temperature.", "known_errors": "Against 10 measured levels of dangling bonds at Si and SiC under SiO₂, HSE06 was 0.58 eV off on average (28% of the gap). That failed our check, as it did no better between like cases than predicting no change. On Si its +1/0 levels were on average 0.31 eV too low (28%), and its 0/−1 levels 0.13 eV too high (12%). On SiC those of a C adatom over a second-layer C, which may not be the measured centre, were 2.01 eV too high (62%). Against 46 measured levels of main-group defects in bulk crystals, placed in the middle of such stacks' channels, HSE06 gave a value for 43, and was 0.13 eV off on average (7% of the gap). That missed our marks, but beat predicting no change between like cases. Against 24 measured levels of transition metals placed likewise, HSE06 was 0.18 eV off on average (13% of the gap). That passed our check. Against 7 measured valence offsets of heterojunctions, HSE06 was 0.12 eV off on average (23% of their size). That missed our marks, but beat predicting no change between like cases. HSE06's isotropic hyperfine couplings were a median of 22% from 9 measured ones. That missed our marks, but beat predicting no change between like cases. A 4×4 k-mesh moved r²SCAN's formation energies of seven defects by up to 0.03 eV (about 1%) in a stack on Si that is 12 Å wide, and a Si vacancy's by 0.18 eV (about 5%) in one of 11 Å. The search for forms had one round unless the method says two, and it can miss a lower one, above all in a glass. After one round, a harder search put some charge over 0.1 eV lower in r²SCAN in 18 of 70 random defects, by 0.55 eV on average (19% of those formation energies) and up to 1.3. After two, a third round did so in 8 of 50 others, by 0.47 eV on average (23% of those formation energies) and up to 1.0. A state with fewer than two unpaired electrons had our DFT code's light search for lower electronic states, and its standard one lowered none of 180 such states. In 139 defects, VASP's r²SCAN levels on the same structures differed by 0.02 eV on average (0.8% of the first layer's HSE06 gap).", "notes": ["None of the other charges that were tried gave HSE06 a deep level in that range. This cell can't show a shallow level."], "conventions": "Edges, levels and orbitals count from each functional's own valence edge of GaN, where that layer comes nearest to the defect. A formation energy has the Fermi level there, and exchanges atoms with fcc Al and α-Ga. A solid element has its r²SCAN structure, a dense k-mesh, and no spin unless it's Cr, Mn, Fe, Co or Ni. A hybrid's energy for a metal is a doubtful zero, as the program often warned there of an unstable state, and its search lowered Co and Ni by 0.1 to 0.3 eV an atom. Atoms keep their numbers in the clean stack. The near atoms' places count from the defect's centre, with z across the layers. Each is at its periodic image nearest that, so a bond may cross the cell's edge. An IAO charge is an atom's charge in our DFT code's intrinsic atomic orbitals.", "the_site_in_the_clean_stack_in_HSE06": {"atoms": [{"atom": "Ga21", "bonds_angstrom": ["N 1.944", "N 1.945", "N 1.950", "N 1.958"], "bond_angles_degrees": [108.6, 108.7, 109.7, 109.7, 110.1, 110.1], "iao_charge": 0.85}]}, "band_edges_eV": {"HSE06": {"GaN": {"valence": 0.0, "conduction": 3.21}, "Al₀.₂₅Ga₀.₇₅N": {"valence": -0.2, "conduction": 3.52}}, "HISS": {"GaN": {"valence": 0.0, "conduction": 4.06}, "Al₀.₂₅Ga₀.₇₅N": {"valence": -0.22, "conduction": 4.38}}, "TASK": {"GaN": {"valence": 0.0, "conduction": 3.11}, "Al₀.₂₅Ga₀.₇₅N": {"valence": -0.2, "conduction": 3.47}}, "r²SCAN": {"GaN": {"valence": 0.0, "conduction": 2.36}, "Al₀.₂₅Ga₀.₇₅N": {"valence": -0.19, "conduction": 2.7}}, "G₀W₀ from HSE06, in the bulk crystal, on HSE06's scale, with no like correction to the defect's levels": {"known_error": "G₀W₀'s edges aren't shown to be better than the hybrids'. It has no vertex terms or vibrations, its gap of Si is 1.41 eV, or 26% over the 1.12 measured at room temperature, and a start from r²SCAN made seven crystals' gaps 6 to 15% narrower.", "GaN": {"valence": -0.8, "conduction": 3.11}, "Al₀.₂₅Ga₀.₇₅N": {"valence": -1.03, "conduction": 3.45}}}, "lowest held charges as the Fermi level rises through the gap of GaN": {"HSE06": ["0"], "HISS": ["0"], "TASK": ["0"], "r²SCAN": ["0"]}, "charge_states": [{"charge": "0", "formation_energy_eV": {"HSE06": -1.86, "HISS": -1.94, "r²SCAN": -1.92}, "in_HSE06": {"net_spin_moment_mu_B": 0, "atoms": [{"atom": "Al321", "bonds_angstrom": {"N15": 1.895, "N9": 1.895, "N1": 1.9, "N37": 1.909}, "bond_angles_degrees": [108.5, 108.5, 109.8, 109.8, 110.0, 110.3], "iao_charge": 1.08}], "new_bonds_angstrom": {"N1–Al321": 1.9, "N9–Al321": 1.9, "N15–Al321": 1.89, "N37–Al321": 1.91}, "largest_move_of_a_host_atom_angstrom": {"within 5 Å": 0.05, "beyond": 0.0}, "included_correction_for_periodic_images_eV": 0.0, "near_atoms_angstrom": {"Al321": [0.0, 0.0, 0.0], "N15": [0.0, -1.8, -0.6], "N9": [-1.56, 0.9, -0.6], "N1": [1.55, 0.89, -0.65], "N37": [0.0, 0.0, 1.91], "Al305": [1.58, 0.91, -2.55], "Ga313": [-1.59, 0.92, -2.56], "Ga319": [0.0, -1.84, -2.56], "Ga25": [1.58, 2.74, 0.0], "Ga29": [3.16, 0.0, 0.0], "Ga49": [1.58, 0.91, 2.59], "Ga57": [-1.59, 0.91, 2.59], "Ga63": [-0.01, -1.83, 2.59], "Ga19": [1.58, -2.75, 0.02], "Ga17": [-1.59, 2.75, 0.02], "N293": [0.03, 0.02, -3.18], "Ga28": [-1.59, -2.76, 0.0]}}, "change of HSE06's formation energy in a cell of twice the area, eV": 0.0}], "to_add_to_HSE06's_formation_energies_eV": {"with Ga from GaN that is in equilibrium with the element N": -1.12}, "charges_tried_and_not_held": {"HSE06": {"−1": "an electron lay in the stack's own empty states, wholly or in part"}, "r²SCAN": {"+2": "a hole lay in the stack's own filled states, wholly or in part", "+1": "a hole lay in the stack's own filled states, wholly or in part", "−1": "an electron lay in the stack's own empty states, wholly or in part"}}, "agreement_of_the_functionals": {"formation_energies_of_one_sign": "1 of 1"}, "run_times": ["r²SCAN relaxation in our DFT code, 6 runs (320 atoms): 90 to 882 s each on 16 vCPUs (AMD EPYC, Intel Xeon).", "search of the defect's forms with the learned potential PET-MAD, 2 runs (320 atoms): 237 to 347 s each on 16 vCPUs (AMD EPYC).", "r²SCAN single point with a search for lower states in our DFT code, 2 runs (320 atoms): 120 to 410 s each on 32 vCPUs (AMD EPYC, Intel Xeon).", "r²SCAN rough single points on the proposed forms in our DFT code, 2 runs (320 atoms): 88 to 210 s each on 16 vCPUs (AMD EPYC, Intel Xeon).", "r²SCAN relaxation in our DFT code, 3 runs (320 atoms): 415 to 543 s each on 32 vCPUs (AMD EPYC 9755, Intel Xeon).", "relaxations with a learned potential, and not DFT, 2 runs (320 atoms): 6 to 7 s each on one shared H100.", "HSE06 relaxation in our DFT code, 3 runs (320 atoms): 226 to 1,818 s each on 32 vCPUs (AMD EPYC, Intel Xeon).", "HSE06 single point with a search for lower states in our DFT code (320 atoms): 52 s on one H200.", "HSE06 single point with a search for lower states in our DFT code (320 atoms): 52 s on one H100.", "HISS single point with a search for lower states in our DFT code (320 atoms): 65 s on one H100.", "HISS single point with a search for lower states in our DFT code (320 atoms): 78 s on one H200.", "TASK single point with a search for lower states in our DFT code (320 atoms): 15 s on one H100.", "TASK single point with a search for lower states in our DFT code (320 atoms): 158 s on 32 vCPUs (AMD EPYC).", "HSE06 relaxation in our DFT code (640 atoms): 900 s on 60 vCPUs (AMD EPYC).", "HSE06 relaxation in our DFT code (640 atoms): 44 s on one H100."]}